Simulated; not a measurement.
{"formula": "CsGaO2", "space_group": "Cmce", "property": "spin–orbit splittings at the band edges", "method": {"name": "r²SCAN with spin–orbit coupling", "program": "dft", "known_error": "In our tests on 11 semiconductors with no atom heavier than tellurium, r²SCAN's split-off energies were typically 5% under the measured ones (in Carrier and Wei, arXiv:cond-mat/0403409), while its gaps are usually too narrow, and its spin splittings have had only one test against measurement (Sakano et al., arXiv:1205.3005)."}, "notes": ["The bands, and so the gap, were made self-consistent with spin–orbit coupling, with no atom moved.", "The crystal has an inversion, which with time reversal keeps every level twofold, so no band's spins are split.", "Coordinates of k are in the reciprocal axes of the conventional cell.", "The remaining notes are on the crystal's structure and ground state.", "The gap in r²SCAN is typically 20 to 30% too narrow, by our tests."], "structure": {"cell": {"a": 5.913, "b": 12.77, "c": 8.165}, "sites": [["Cs", "8f", 0, 0.1712, 0.0744], ["Ga", "8f", 0, 0.0483, 0.6434], ["O", "8e", 0.25, 0.4014, 0.25], ["O", "8f", 0, 0.0927, 0.4219]], "relaxed_in": "r²SCAN", "starting_structure": "a guess, made by putting other elements into another crystal's structure, and relaxing or resizing it with learned potentials"}, "values": {"r²SCAN_gap_without_the_coupling_eV": 3.76, "r²SCAN_gap_with_the_coupling_eV": 3.76, "valence_top_at": "near k = (0.23, 0.98, 0)", "conduction_bottom_at": "Γ", "valence_spin_splitting_meV": 0, "valence_spin_splitting_coefficient_α_eV_Å": 0, "conduction_spin_splitting_meV": 0, "conduction_spin_splitting_coefficient_α_eV_Å": 0}, "ground_state": {"method": "r²SCAN", "program": "dft", "energy_above_hull_meV_per_atom": 0, "magnetic_order": "none"}, "notes_on_the_results": {"notes": ["Without the coupling, neither edge is a threefold level that lies clear of the other bands, so no split-off energy is given."]}, "run_times": {"this_property": ["r²SCAN+SOC single point with band energies (16 atoms, 45 k-points, with a search for the band edges over many further k-points): 34 s on 16 vCPUs (Intel Xeon)."]}}